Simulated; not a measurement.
{"formula": "Ni7ZnSb2", "space_group": "I4/mmm", "property": "magnetic moments under pressure", "method": {"name": "r²SCAN, from cells of slightly less and more volume with the shape and atoms relaxed, at 0 K", "program": "dft", "known_error": "In our tests of r²SCAN on three strongly magnetic metals, the net moment's fall with pressure was within 12% of the measured one in two of them, but three times too small in YFe₂, and in 29 crystals whose d ln m/d ln V was 1 or more, another meta-GGA found no magnetic order in half, and typically differed by a factor of two in the rest."}, "notes": ["The values leave out spin–orbit coupling.", "The remaining notes are on the crystal's structure and ground state.", "r²SCAN can give a metal moments that are too large, or that the real one lacks, and can choose the wrong order."], "caution": "The crystal's structure or ground state is in some doubt; see the notes after the results.", "structure": {"cell": {"a": 3.581, "c": 21.331}, "sites": [["Ni", "2a", 0, 0, 0], ["Ni", "4d", 0, 0.5, 0.25], ["Ni", "8g", 0, 0.5, 0.0802], ["Zn", "2b", 0, 0, 0.5], ["Sb", "4e", 0, 0, 0.1654]], "relaxed_in": "r²SCAN", "starting_structure": "a calculated one from the Alexandria database"}, "values": {"log_moment_slope_with_log_volume": 3.0, "hydrostatic_bulk_modulus_GPa": 151}, "ground_state": {"method": "r²SCAN", "program": "dft", "energy_above_hull_meV_per_atom": 97, "magnetic_order": "antiferromagnetic", "kind_of_order_is_decided_in_this_method": false}, "notes_on_the_results": {"notes": ["With 2% less and more volume (steps of 0.02 in ln V), and the shape and atoms relaxed, in the same magnetic order, the pressure changes by +3.17 and −2.88 GPa, which is a bulk modulus of 151 GPa. Each 1% of volume changes a by 0.44% and c by 0.13%.", "The integral of the spin density's size, which is 0.15 μB per atom, changes by −6.13% when squeezed and by +5.86% when stretched, so d ln m/d ln V is 3.00.", "The remaining notes are on the crystal's structure and ground state.", "The magnetic order is undecided, since the lowest states are too close to rank with confidence."]}, "run_times": {"this_property": ["r²SCAN relaxation in a fixed cell, 5 runs (20 atoms, 392 k-points, spin-polarised): from 24 s (1 step) to 56 s (3 steps) on 16 vCPUs (AMD EPYC), summing to 3.2 min."]}}